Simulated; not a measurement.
{"formula": "Mg2GeS4", "space_group": "Pnma", "property": "Seebeck coefficient against doping and temperature", "of": {"carriers": "holes"}, "method": {"name": "Boltzmann equation at a constant relaxation time, on HSE06's bands with spin–orbit coupling, as our own script fitted them to its levels and r²SCAN's", "program": "The DFT code and BoltzTraP2 26.3.1", "known_error": "In our only tests with gaps over 1 eV in r²SCAN, on three oxides and TiCoSb, whose gaps reach 2.2 eV, it fell short of all 14 measured coefficients, typically by a third. Our checks add no k-points between the lines that a note describes, so a value can occasionally be off by several times what they show, above all where many bands cross near an edge, as in a supercell."}, "notes": ["Each mass is that of one parabolic band with as many holes and the same conductivity or Seebeck coefficient.", "The values without an axis are for grains of all orientations side by side.", "While one sign of carrier conducts, the coefficient depends on how the relaxation time changes with energy, and not on its length. The second set of values has scattering in proportion to the density of states, which in doped crystals missed measurements by more, nearly always falling short, and sometimes had the wrong sign.", "Doping only moves the Fermi level in the static crystal's bands, which is crude at 10²¹ per cm³. Phonon drag and polarons are left out, and whether the crystal can be so doped or so heated isn't calculated.", "The remaining notes are on the crystal's structure and ground state.", "The gap in r²SCAN is typically 20 to 30% too narrow, by our tests."], "caution": "Some of these results are doubtful; see the notes after them.", "values": {"net_doping_per_cm3": [1e+18, 1e+19, 1e+20, 1e+21], "seebeck_coefficient_microvolt_per_K": {"300 K": [618, 421, 235, 87], "600 K": [725, 527, 332, 153], "900 K": [779, 580, 383, 194]}, "seebeck_coefficient_with_scattering_by_density_of_states_microvolt_per_K": {"300 K": [527, 331, 154, 43], "600 K": [644, 447, 254, 88], "900 K": [707, 509, 312, 129]}, "seebeck_coefficient_by_axis_microvolt_per_K": {"a": {"300 K": [614, 417, 232, null], "600 K": [717, null, null, null], "900 K": [null, null, null, null]}, "b": {"300 K": [615, 418, 234, 91], "600 K": [728, 530, 335, 157], "900 K": [781, 583, 386, 196]}, "c": {"300 K": [629, 432, 243, 90], "600 K": [730, 532, 335, 155], "900 K": [782, 584, 387, 197]}}, "conductivity_over_relaxation_time_1e18_per_ohm_m_s": {"300 K": [0.018, 0.18, 1.7, 14], "600 K": [0.014, 0.14, 1.4, 12], "900 K": [0.011, 0.11, 1.1, 10]}, "conductivity_over_relaxation_time_by_axis_1e18_per_ohm_m_s": {"a": {"300 K": [0.018, 0.18, 1.7, null], "600 K": [0.014, null, null, null], "900 K": [null, null, null, null]}, "b": {"300 K": [0.024, 0.24, 2.2, 19], "600 K": [0.019, 0.19, 1.9, 16], "900 K": [0.015, 0.15, 1.5, 14]}, "c": {"300 K": [0.011, 0.11, 1.1, 9.8], "600 K": [0.0096, 0.096, 0.94, 8.4], "900 K": [0.0078, 0.078, 0.77, 7.0]}}, "fermi_level_below_the_valence_band_top_eV": {"300 K": [-0.11, -0.05, 0.01, 0.12], "600 K": [-0.3, -0.18, -0.06, 0.09], "900 K": [-0.52, -0.34, -0.16, 0.04]}, "conductivity_mass_in_electron_masses": {"300 K": [1.6, 1.6, 1.7, 2.0], "600 K": [2.0, 2.0, 2.0, 2.3], "900 K": [2.5, 2.5, 2.6, 2.8]}, "seebeck_mass_in_electron_masses": {"300 K": [2.6, 2.6, 2.8, 3.1], "600 K": [3.0, 3.0, 3.0, 3.1], "900 K": [3.0, 3.0, 3.0, 3.0]}, "highest_power_factor_over_relaxation_time_1e10_W_per_m_K2_s": {"300 K": 12, "600 K": 28, "900 K": 37}, "doping_at_that_power_factor_per_cm3": {"300 K": 4e+20, "600 K": 9e+20, "900 K": 1e+21}, "seebeck_coefficient_at_that_power_factor_microvolt_per_K": {"300 K": 136, "600 K": 158, "900 K": 194}, "gap_of_these_bands_eV": 3.49}, "structure": {"cell": {"a": 12.83, "b": 7.463, "c": 6.024}, "sites": [["Mg", "4a", 0, 0, 0], ["Mg", "4c", 0.2307, 0.25, 0.4957], ["Ge", "4c", 0.4107, 0.25, 0.913], ["S", "4c", 0.0685, 0.25, 0.744], ["S", "4c", 0.4075, 0.25, 0.2763], ["S", "8d", 0.167, 0.5179, 0.2492]], "relaxed_in": "r²SCAN", "starting_structure": "a calculated one from the Materials Project"}, "ground_state": {"method": "r²SCAN", "program": "dft", "energy_above_hull_meV_per_atom": 0, "magnetic_order": "none"}, "notes_on_the_results": {"notes": ["The bands are r²SCAN's, corrected by a fit to HSE06's own levels at 47 k-points. Near the edges the fit misses a point that is left out of it by about 8 meV, on average.", "The bands have a gap of 3.49 eV, against a gap of 2.78 eV in r²SCAN with spin–orbit coupling.", "The sums count the calculated bands' states within 1.2 eV of the band edges, with BoltzTraP2's limit on the Fermi function's argument (fd._FD_XMAX) set to 60. For the second set, our script finds the mean squared velocity at each energy in bins of 0.005 meV, on up to eight randomly shifted k-meshes.", "BoltzTraP2 interpolated the bands from 329 k-points that symmetry leaves distinct, and misses further points near the edges by about 2 meV. The crystal's lattice planes lie up to 12.8 Å apart, so each k-point near a band edge was put on a line of 12 across the zone, at right angles to those planes. As a check, the sums were repeated with lines of half as many, and with a Fourier series that is smoother from one line to the next, each time with other random shifts. That changes the given tables of Seebeck coefficients and conductivities by 5% or less, with a coefficient's size taken as at least 86 μV/K and at most 500. Any that it changes by over 5%, or doesn't give, is null, as is an axis's coefficient wherever its conductivity is. So is any mass or power factor that rests on one, or itself changes by over 10%, or whose best doping isn't settled.", "The highest power factor is sought among the dopings of 10¹⁷ to 10²¹ per cm³ that give the coefficient the carriers' own sign, and leave the Fermi level within 0.5 eV of the gap. At 900 K it is still rising at one of those limits."]}, "run_times": {"this_property": ["r²SCAN+SOC single point with band energies, 7 runs (28 atoms, 18 k-points): from 18 s (bands at 5 k-points) to 69 s (bands at 51 k-points) on 16 vCPUs (AMD EPYC), summing to 5.0 min.", "Gaussian-process model of a hybrid's correction to the bands, 4 runs: 1 to 3 s each on 4 vCPUs, summing to 8 s.", "HSE06+SOC single point with band energies, 7 runs (28 atoms, 8 k-points, bands at 6 k-points, light settings): 97 s to 2.0 min each on 32 vCPUs (AMD EPYC), summing to 13 min.", "r²SCAN+SOC single point with band energies, 3 runs (28 atoms, 18 k-points, bands at 59 k-points): 62 s to 2.4 min each on 16 vCPUs (Intel Xeon), summing to 5.0 min.", "BoltzTraP2, band interpolation and Boltzmann transport, 3 runs (28 atoms, 24 bands): from 17 s to 21 s (both of those: 329 irreducible k-points) on 4 vCPUs (AMD EPYC), summing to 58 s.", "Together these used 9.6 vCPU-hours."]}}